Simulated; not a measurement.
{"formula": "Ca2Pd4CuGa3", "space_group": "P-4m2", "property": "optical response and colour of a metal", "method": {"name": "r²SCAN", "program": "dft", "known_error": "In our tests on 21 metals, its reflectance near 633 nm missed the measured one by 4 percentage points in the median, but by 19 to 28 in copper, TiN and AuAl₂, and in an earlier test by 38 in VN."}, "notes": ["The spectrum is that of independent particles, without local fields or spin–orbit coupling. The free electrons' damping isn't calculated, but taken as 0.1 eV. The transitions between bands are smeared by 0.1 eV, and their lifetimes, which would smooth peaks and dips, are left out.", "A reflectance is a flat surface's at normal incidence, and the colour is that of its mirror reflection in daylight. They and ε are means over polarisations. The film is free-standing and has that mean ε, and the sunlight is AM1.5G. The sphere is far smaller than the wavelength, and a value for a range is a mean over photon energy.", "The lowest plasmon is taken as the first energy at which ε₁ rises through zero with an ε₂ under 2, or under 5 if that zero is sharp. The strongest peak of energy loss can lie far higher. Over 8 eV ε₁ often grazes zero, so the plasmon can be many eV wide, and another zero could have counted. Its energy hasn't been tested against measurement."], "values": {"unscreened_plasma_energy_of_free_electrons_eV": 4.75, "least_unscreened_plasma_energy_over_polarisations_eV": 4.68, "polarisation_of_plasmon_and_onset": "none, as they are those of the mean ε", "lowest_plasmon_eV": 10.74, "interband_onset_eV": null, "reflectance_percent": {"450 nm": 53, "550 nm": 65, "633 nm": 69, "650 nm": 70}, "permittivity_at_633_nm": {"ε1": -12, "ε2": 13}, "interband_ε2": {"0.5 eV": 91, "0.75 eV": 48, "1 eV": 37, "1.25 eV": 31, "1.5 eV": 20, "2 eV": 12, "3 eV": 7.2, "5 eV": 5.1}, "plasmonic_quality_−ε1/ε2_at_633_nm": 0.92, "colour_CIELAB": {"L*": 84, "a*": 1, "b*": 10, "C*": 10}, "sunlight_absorbed_by_an_opaque_piece_percent": 31, "daylight_through_a_10_nm_film_percent": 36, "width_of_hyperbolic_range_eV": 0.0, "absorption_of_a_small_sphere_in_water_um2_per_um3": {"400 to 700 nm": 27, "700 to 1350 nm": 4.2}, "mean_interband_ε2_from_800_to_2500_nm": 41}, "structure": {"cell": {"a": 4.09, "c": 10.916}, "sites": [["Ca", "2g", 0, 0.5, 0.2602], ["Pd", "1a", 0, 0, 0], ["Pd", "1b", 0.5, 0.5, 0], ["Pd", "2g", 0, 0.5, 0.6398], ["Cu", "1c", 0.5, 0.5, 0.5], ["Ga", "1d", 0, 0, 0.5], ["Ga", "2g", 0, 0.5, 0.8664]], "relaxed_in": "r²SCAN", "starting_structure": "a calculated one from the Alexandria database"}, "ground_state": {"method": "r²SCAN", "program": "dft", "energy_above_hull_meV_per_atom": 44, "magnetic_order": "none"}, "notes_on_the_results": {"notes": ["The free electrons' plasma energy is 4.75 eV (4.7 across c and 4.9 along c). The mean ε₁ first rises through zero at 7.03 eV, but with an ε₂ of 2.7 that is too damped to count as a plasmon. With such a loss a zero counts only if its width is under a fifth of its energy, and this one's width is 5.88 eV. The lowest zero that is sharp, or has little loss, is the plasmon at 10.74 eV.", "The mean ε₂ of the transitions between bands is already over 1 at 0.3 eV, the lowest energy that is looked at, so no onset is given. A clear window, in which it stays under 1 just above the plasmon, is looked for only where the plasmon lies under 5 eV.", "At 633 nm, depending on the polarisation, it reflects 68% across c and 73% along c, a contrast of 5 points.", "The absorption of a small sphere of it in water has no strong, clear peak between 0.5 and 5 eV, but rises to 85 μm² per μm³ by 5 eV. The sphere's plasmon needs ε₁ near −3.5 and a small ε₂.", "From 6.68 eV to 7.62 eV, ε₁ is negative for one polarisation and positive for another, and that is the widest of several such stretches. But to count as hyperbolic it has to be larger in size than ε₂ in both, and no such range is 0.05 eV wide. Within that stretch it comes nearest at 7.16 eV, where ε is 0.60 + 2.7i across c and −0.54 + 2.4i along c."]}, "run_times": {"this_property": ["r²SCAN single point with independent-particle optics (10 atoms, 324 k-points, 162-point k-mesh for the optics, 163 bands, k·p interpolation between the k-points): 2.1 min on 4 vCPUs (AMD EPYC)."]}}